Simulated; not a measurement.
{"formula": "Ag2HfAs2O6", "space_group": "C2/m", "property": "Seebeck coefficient against doping and temperature", "of": {"carriers": "electrons"}, "method": {"name": "Boltzmann equation at a constant relaxation time, on HSE06's bands with spin–orbit coupling, as our own script fitted them to its levels and r²SCAN's", "program": "The DFT code and BoltzTraP2 26.3.1", "known_error": "In our only tests with gaps over 1 eV in r²SCAN, on three oxides and TiCoSb, whose gaps reach 2.2 eV, it fell short of all 14 measured coefficients, typically by a third."}, "notes": ["BoltzTraP2 interpolated the bands from 238 k-points that symmetry leaves distinct, and misses further points near the edges by about 1 meV.", "Each mass is that of one parabolic band with as many electrons and the same conductivity or Seebeck coefficient.", "The values without an axis are for grains of all orientations side by side. In so low a symmetry the axes are the conductivity's principal ones, which are found anew at each doping and temperature.", "While one sign of carrier conducts, the coefficient depends on how the relaxation time changes with energy, and not on its length. The second set of values has scattering in proportion to the density of states, which in doped crystals missed measurements by more, nearly always falling short, and sometimes had the wrong sign.", "The highest power factor is sought among the dopings of 10¹⁷ to 10²¹ per cm³ that give the coefficient the carriers' own sign, and leave the Fermi level within 0.5 eV of the gap.", "Doping only moves the Fermi level in the static crystal's bands, which is crude at 10²¹ per cm³. Phonon drag and polarons are left out, and whether the crystal can be so doped or so heated isn't calculated.", "The remaining notes are on the crystal's structure and ground state.", "r²SCAN puts Cu's and Ag's filled d levels too high, so such a compound's gap is typically 0.8 to 1.5 eV too narrow, and can close."], "structure": {"cell": {"a": 8.854, "b": 5.564, "c": 7.805, "beta": 104.88}, "sites": [["Ag", "4i", 0.145, 0, 0.4461], ["Hf", "2a", 0, 0, 0], ["As", "4i", 0.2889, 0, 0.758], ["O", "4i", 0.206, 0, 0.9308], ["O", "8j", 0.0846, 0.2543, 0.2004]], "relaxed_in": "r²SCAN", "starting_structure": "a calculated one from the Alexandria database"}, "values": {"net_doping_per_cm3": [1e+18, 1e+19, 1e+20, 1e+21], "seebeck_coefficient_microvolt_per_K": {"300 K": [-420, -228, -78, -24], "600 K": [-512, -316, -139, -48], "900 K": [-570, -373, -188, -70]}, "seebeck_coefficient_with_scattering_by_density_of_states_microvolt_per_K": {"300 K": [-368, -180, -44, 14], "600 K": [-455, -260, -87, 2], "900 K": [-506, -309, -124, -12]}, "seebeck_coefficient_by_axis_microvolt_per_K": {"best conducting": {"300 K": [-420, -228, -79, -34], "600 K": [-514, -318, -142, -60], "900 K": [-574, -378, -195, -83]}, "second": {"300 K": [-420, -228, -78, -27], "600 K": [-512, -316, -140, -52], "900 K": [-571, -374, -189, -75]}, "third": {"300 K": [-418, -226, -75, 23], "600 K": [-507, -311, -132, 19], "900 K": [-557, -360, -170, 5]}}, "conductivity_over_relaxation_time_1e18_per_ohm_m_s": {"300 K": [0.05, 0.5, 4.6, 26], "600 K": [0.046, 0.46, 4.3, 25], "900 K": [0.042, 0.41, 3.9, 24]}, "conductivity_over_relaxation_time_by_axis_1e18_per_ohm_m_s": {"best conducting": {"300 K": [0.069, 0.69, 6.4, 42], "600 K": [0.065, 0.64, 6.0, 42], "900 K": [0.059, 0.59, 5.6, 41]}, "second": {"300 K": [0.048, 0.48, 4.4, 25], "600 K": [0.044, 0.44, 4.1, 25], "900 K": [0.04, 0.4, 3.7, 24]}, "third": {"300 K": [0.033, 0.33, 2.9, 9.5], "600 K": [0.03, 0.29, 2.7, 9.0], "900 K": [0.026, 0.26, 2.3, 8.3]}}, "fermi_level_above_the_conduction_band_bottom_eV": {"300 K": [-0.06, 0.01, 0.13, 0.45], "600 K": [-0.18, -0.06, 0.11, 0.43], "900 K": [-0.32, -0.14, 0.07, 0.42]}, "conductivity_mass_in_electron_masses": {"300 K": [0.56, 0.57, 0.62, 1.1], "600 K": [0.61, 0.61, 0.66, 1.1], "900 K": [0.68, 0.68, 0.73, 1.2]}, "seebeck_mass_in_electron_masses": {"300 K": [0.56, 0.56, 0.58, 0.81], "600 K": [0.58, 0.58, 0.59, 0.81], "900 K": [0.6, 0.6, 0.62, 0.8]}, "highest_power_factor_over_relaxation_time_1e10_W_per_m_K2_s": {"300 K": 3.1, "600 K": 8.3, "900 K": 14}, "doping_at_that_power_factor_per_cm3": {"300 K": 3e+19, "600 K": 1e+20, "900 K": 2e+20}, "seebeck_coefficient_at_that_power_factor_microvolt_per_K": {"300 K": -138, "600 K": -139, "900 K": -142}, "gap_of_these_bands_eV": 3.04}, "ground_state": {"method": "r²SCAN", "program": "dft", "energy_above_hull_meV_per_atom": 84, "magnetic_order": "none"}, "notes_on_the_results": {"notes": ["The bands are r²SCAN's, corrected by a fit to HSE06's own levels at 42 k-points. Near the edges the fit misses a point that is left out of it by about 2 meV, on average.", "The bands have a gap of 3.04 eV, against a gap of 2.27 eV in r²SCAN with spin–orbit coupling.", "Within 0.3 eV of their bottom, the conduction bands have minima at the zone-boundary point k = (1, 0, 0) (one valley). Here k is in the reciprocal axes of the conventional cell. Valleys with a barrier of under 15 meV between them count as one."]}, "run_times": {"this_property": ["r²SCAN+SOC single point with band energies, 6 runs (11 atoms, 48 k-points): from 16 s (bands at 13 k-points) to 39 s (bands at 76 k-points) on 16 vCPUs (Intel Xeon), summing to 2.5 min.", "Gaussian-process model of a hybrid's correction to the bands, 3 runs: 1 to 2 s each on 4 vCPUs (AMD EPYC), summing to 5 s.", "HSE06+SOC single point with band energies, 2 runs (11 atoms, 30 k-points, light settings): 2.2 min (bands at 18 k-points) and 2.5 min (bands at 12 k-points) on 16 vCPUs (Intel Xeon).", "BoltzTraP2, band interpolation and Boltzmann transport (11 atoms, 5 bands, 238 irreducible k-points): 4 s on 4 vCPUs (AMD EPYC).", "BoltzTraP2, band interpolation and search for valleys (11 atoms, 5 bands, 238 irreducible k-points): 4 s on 4 vCPUs (AMD EPYC).", "Together these used 1.9 vCPU-hours."]}}